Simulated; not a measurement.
{"property": "XPS core-level shifts at a defect", "host": "zinc-blende InP", "formula": "InP", "space_group": "F-43m", "defect": "Ge on a site of P", "symbol": "Ge_P(-1)", "charge": -1, "series": ["Core-level shifts of the host's atoms around a guest on a site of P in zinc-blende InP"], "method": "Every value is calculated by DFT, and not measured, in the plane-wave PAW program VASP 6.6.1. The cell has 216 sites, on a lattice from r²SCAN in our DFT code, with one mean-value k-point, a cutoff of 410 eV, a finer grid for the density than usual and the PAW files Ge_d_GW, In and P_GW. The In that gets a hole has In_d instead, whose d shell is in the valence, both with the hole and without, but not in the relaxation or the table of atoms. The start is the lowest state of this charge in an earlier search of many sites, shapes and spins, in r²SCAN and HSE06. Its relaxation is in the meta-GGA r²SCAN, as a closed shell. That state's bonds, charges and core levels are used to choose at most three atoms, within 5.5 Å of the defect. On that structure, r²SCAN, the screened hybrid HSE06 and the GGA PBEsol give each one's binding energy as the difference of two total energies (ΔSCF), without and with a whole core hole. Its electron leaves the cell, the valence electrons relax, and the atoms and the other core electrons are held. The hole has no spin, and there is no spin–orbit coupling. Such an energy holds a constant of the PAW file, so only its shift is given, from a reference in the same supercell. Our own code aligns each cell with the perfect one by its far atoms' core levels, and takes out the potential of a charged defect's images, as Kumagai and Oba's point charges (Phys. Rev. B 89, 195205) in the crystal's calculated static permittivity. Bader charges are from critic2, with the smooth valence density summed in the whole density's basins, so they can differ from all-electron ones. The warm-ups start from neutral atoms' density, which in a charged cell draws a harmless warning from VASP's mixer (BRMIX).", "definitions": "A positive shift is to a higher binding energy. It's that between two peaks of one sample, with one Fermi level, in the limit of few defects. A defect that moves the Fermi level also moves all the peaks together, which isn't counted. A charged defect's own potential is counted, with no screening by free carriers or by a nearby defect of the other sign. The initial-state part is from the Kohn–Sham core level in the ground state, and the screening part is the rest, which is negative where the electrons screen the hole better than at the reference. The final state is the one that an SCF with a closed shell reached, and there are no satellites, widths or intensities. Few atoms lie beside a dilute defect, so a shift doesn't show that its peak could be seen. A small v is a vacancy.", "lab_check": "This method missed its lab check, whose mark was a mean miss of 25%. On 36 shifts of a host's atom with one or two known bonds changed, r²SCAN's mean miss was 0.63 eV, or 56% of the measured shifts' mean size (59% in HSE06 and 52% in PBEsol). Of the 34 that were measured at 0.3 eV or more, it gave 33 the right sign and 1 almost no shift, but it gave the smaller shift of Si–H in silicon the wrong sign. All are lines of O, C, Si, Ge or As, so no metal's line was checked, and none was measured at a lone defect in a bulk crystal. They are of the same bond at a surface, at an interface or in a film, where its strain, screening and charge differ. Our shift was too large in 13 of the 14 where our defect was charged (mostly O–H), and too small in 15 of the 22 where it was neutral. On 6 shifts between two forms of a guest, mostly in heavily doped or implanted samples, r²SCAN's mean miss was 2.55 eV (89%), with every sign right. Most of that miss is from two shifts in SiO₂ between forms of opposite charge, which it made about 2.5 times too large.", "known_error": "In our tests in r²SCAN, a cell about twice as large moved 35 shifts at 16 charged defects by a mean 0.02 eV (1.5% of their mean size) and at most 0.08, and 12 shifts at 6 neutral ones by a mean 0.04 eV (6%) and at most 0.15, at a deep defect in silicon. A cutoff of 600 eV with harder PAW files for the light elements moved 20 shifts by a mean 0.01 eV (0.7%). Like atoms' core levels in the perfect cells differ by up to 0.04 eV, and mostly by under 0.01, so a shift of under 0.1 eV means little. Searching 47 defects again, with three times the random moves, found a state that was over 0.1 eV lower at 5 of their 154 stable charges (3%), all in oxides.", "notes": ["Ge's own line isn't given, as this defect is the reference for Ge's other forms in this crystal.", "With one k-point, atoms that should be alike beside a deep defect in silicon can differ in their places and shifts, and the most shifted of them is the one given. This host's narrow gap probably gives it the same error.", "In our tests on a few gas molecules, the frozen core of this PAW file for P made P 2p shifts about 8% larger than all-electron ΔSCF's in PySCF."], "lines": [{"line": "In 3d", "atom": "In2", "which": "the In whose bonds the defect changes most, or one of several such, which is on or near a site of its own, 2.5 Å from the nearest part of the defect", "neighbours_in_r²SCAN": "1 Ge at 2.55 Å and 3 P at 2.58 Å", "Bader_charge_in_r²SCAN_e": 0.69, "against": "the line of In in the perfect crystal", "shift_eV": {"r²SCAN": -0.61, "HSE06": -0.63, "PBEsol": -0.56}, "agreement_between_methods": "The three methods agree on the sign. They span 0.07 eV, or 12% of their mean size.", "parts_in_r²SCAN_eV": {"initial_state": -0.55, "screening": -0.06}, "alignment_and_images_included_in_r²SCAN_eV": -0.17, "reference_sites_in_r²SCAN": [{"neighbours": "4 P at 2.56 Å", "Bader_charge_e": 0.84}]}, {"line": "P 2p", "atom": "P13", "which": "of the P at and around the defect, the one with the largest initial-state shift, which is on or near a site of its own, 4.2 Å from the nearest part of the defect", "neighbours_in_r²SCAN": "4 In at 2.54 to 2.58 Å", "Bader_charge_in_r²SCAN_e": -0.84, "against": "the line of P in the perfect crystal", "shift_eV": {"r²SCAN": -0.29, "HSE06": -0.3, "PBEsol": -0.27}, "agreement_between_methods": "The three methods agree on the sign. They span 0.03 eV, or 10% of their mean size.", "parts_in_r²SCAN_eV": {"initial_state": -0.28, "screening": -0.01}, "alignment_and_images_included_in_r²SCAN_eV": -0.17, "reference_sites_in_r²SCAN": [{"neighbours": "4 In at 2.56 Å", "Bader_charge_e": -0.84}]}], "structure_in_r²SCAN": {"shape": "One Ge lies on a 4-fold site of P, with 4 In at 2.55 Å.", "largest_force_eV_per_Å": 0.03, "triplet_above_the_closed_shell_at_this_structure_and_k_point_eV": 1.62, "nearest_and_most_shifted_atoms": {"columns": "atom, x, y and z (Å from the defect's middle), Bader charge (e), and initial-state shift (eV; In 3d and P 2p) from its own site in the perfect crystal, or for one of the defect's own atoms from its reference. The initial-state shifts of In are rough here, with the d shell frozen, which has moved them by up to 0.6 eV, or more than their size", "rows": ["Ge1 0.000 0.000 0.000 -0.48 –", "In2 -1.470 -1.476 -1.471 +0.69 -0.63", "In3 -1.471 1.471 1.475 +0.69 -0.63", "In4 1.473 -1.472 1.473 +0.69 -0.63", "In5 1.477 1.471 -1.471 +0.69 -0.63", "P6 -2.972 -0.014 -2.973 -0.84 -0.28", "P7 0.016 2.973 -2.973 -0.84 -0.28", "P8 -2.972 2.973 0.014 -0.84 -0.28", "P9 0.013 -2.975 2.975 -0.84 -0.28", "P10 -2.974 0.011 2.976 -0.84 -0.28", "P11 2.976 -2.974 0.013 -0.84 -0.28", "P12 2.976 -0.012 2.974 -0.84 -0.28", "P13 -2.974 -2.976 -0.011 -0.84 -0.28", "P14 -0.010 2.975 2.976 -0.84 -0.28", "P15 -0.010 -2.977 -2.975 -0.84 -0.28", "P16 2.978 0.011 -2.975 -0.84 -0.28", "P17 2.978 2.975 -0.011 -0.84 -0.28"]}, "primitive_cell_Å": ["2.9534 -2.9534 0.0000", "-2.9534 0.0000 -2.9533", "2.9534 2.9534 0.0000"], "supercell_matrix": [[-3, -6, -3], [-3, 0, 3], [-3, 0, -3]], "nearest_image_Å": 17.7}, "run_times": ["r²SCAN relaxation in VASP, with core levels and a triplet's single point (216 atoms): 1,107 s on 16 vCPUs (AMD EPYC).", "r²SCAN relaxation of the perfect cell in VASP, with core levels (216 atoms): 573 s on 16 vCPUs (AMD EPYC).", "r²SCAN single point in VASP, and its Bader charges in critic2, 2 runs (216 atoms): 1,065 to 1,343 s each on 16 vCPUs (AMD EPYC, Intel Xeon).", "r²SCAN single points without a core hole and with each, in VASP, from a semilocal warm-up, 4 runs (216 atoms): 1,339 to 3,457 s each on 16 vCPUs (AMD EPYC).", "HSE06 single point without a core hole, in VASP, from a semilocal warm-up, 4 runs (216 atoms): 1,921 to 4,408 s each on 16 vCPUs (AMD EPYC, Intel Xeon).", "HSE06 single point with a core hole, in VASP, from a semilocal warm-up, 4 runs (216 atoms): 2,027 to 3,210 s each on 16 vCPUs (AMD EPYC).", "PBEsol single points without a core hole and with each, in VASP, from a semilocal warm-up, 4 runs (216 atoms): 464 to 897 s each on 16 vCPUs (AMD EPYC, Intel Xeon).", "PBEsol single point without a core hole, in VASP, from a semilocal warm-up (216 atoms): 208 s on 16 vCPUs (AMD EPYC)."]}